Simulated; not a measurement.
{"material": "amorphous B₀.₉Si₀.₁O₁.₁₃N₀.₂₈ on GaAs", "family": "amorphous insulators on silicon, germanium and other cubic channels", "design": {"channel": "GaAs", "host": "B", "guest": "Si", "share": 0.1, "nitrogen": 0.2}, "what": "one periodic stack of amorphous B₀.₉Si₀.₁O₁.₁₃N₀.₂₈ and GaAs(001), with two interfaces", "formula": "Ga48As40B64N22O89Si7", "method": "A stack is periodic, with two abrupt interfaces on GaAs(001), and has no native oxide, interlayer, hydrogen or fixed charge. Both of the channel's faces end in Ga. The insulator has just enough extra anions to take the electrons of the faces' cut bonds. The insulator was melted and quenched between the faces by the learned potential PET-MAD, with every mass set to 25 u, under restraints that keep the channel whole, its back bonds free of anions, the anions apart and the film unpolarised. Then r²SCAN relaxed it for up to about eight steps at one k-point, with the channel's inner planes held, and lined up the two sides by the potentials at their atoms. The insulator's edges are medians over 6 cells of the glass alone, which PET-MAD quenched and r²SCAN relaxed. They are from PBE0 with 1/ε∞ of exact exchange, in one snapshot of PET-MAD's zero-point and 300 K vibrations. The channel's edges are HSE06's at r²SCAN's lattice, with the valence edge raised as spin–orbit coupling raises r²SCAN's. The code is our DFT code, but for the channel's lattice and spin–orbit shift and the glass's ε∞, which are VASP's.", "check_against_measurements": {"summary": "This method failed its check, against internal photoemission from one group on 12 channels and photoemission from seven groups on silicon. Between channels, a change in the insulator's conduction edge over the channel's valence edge was 0.68 eV off (root mean square), where 0.5 was allowed and predicting no change gives 0.70. A change of insulator was 0.69 eV off for electrons, against 0.64, and 0.87 for holes, against 0.92. Without silica, both were about twice as far off as predicting no change. Against internal photoemission, the conduction edges of insulators other than silica lay 0.5 eV too low on silicon, on average, and 0.5 eV too high on germanium. Barriers for holes were 0.7 eV too high on average, and Al₂O₃'s and HfO₂'s on silicon 0.9 to 2.3 eV too high. Nine of the alloy channels weren't compared, SiGe among them. The channel's gap, which the barrier for electrons subtracts, is unchecked, as are the density, the permittivity and the bonds.", "properties": {}}, "caveats": ["The potential feels no long-range field, and it sets where the ions near the interface end up, and so the interface's dipole. Melting eight pairs again in r²SCAN moved their mean barriers by up to 0.7 eV, and the standard errors leave that out.", "A stack has a gap if r²SCAN gives it over 0.3 eV at its one k-point. The others are averaged in, and the mean is unsound if they are the majority.", "By our own rule, a cell is partly crystallised if its cations' strongest Bragg peak is over half a perfect crystal's. Glassy ones have 0.15 to 0.4 of it, and some lie between.", "The hybrid's gaps of these glasses can miss those of real films by about 2 eV either way. Silica's is 9.9 eV against a measured 8.9 (Afanas'ev and Stesmans, 2000)."], "this_stack": {"electron_barrier_ev": 3.948, "hole_barrier_ev": 3.288, "r2scan_gap_at_one_k_point_ev": 1.881}, "mean_of_all_stacks": {"electron_barrier_ev": 4.217, "hole_barrier_ev": 3.019, "percent_with_a_gap": 50.0}, "partly_crystallised": false, "strongest_bragg_peak_of_the_cations": 0.129, "mean_atom_of_the_channel_faces": {"bonds_to_insulator_anions": 2.188, "bonds_to_insulator_cations": 0.125, "bonds_along_the_face": 0.0, "share_with_under_four_bonds": 0.0}, "largest_force_left_ev_angstrom": 0.078, "quench_ps": 14.1, "structure_from_learned_potential": {"lattice_angstrom": [[11.336, 0.0, 0.0], [0.0, 11.336, 0.0], [0.0, 0.0, 33.984]], "sites_fractional": [["Ga", 0.022, 0.0011, 0.4115], ["Ga", 0.2231, 0.2533, 0.4237], ["Ga", 0.9647, 0.4853, 0.4122], ["Ga", 0.264, 0.7333, 0.4183], ["Ga", 0.4706, 0.971, 0.4004], ["Ga", 0.772, 0.2377, 0.4171], ["Ga", 0.486, 0.4695, 0.4194], ["Ga", 0.77, 0.7236, 0.4302], ["As", 0.1186, 0.378, 0.3767], ["As", 0.3533, 0.1268, 0.3723], ["As", 0.1377, 0.8618, 0.3748], ["As", 0.382, 0.6107, 0.3752], ["As", 0.629, 0.3613, 0.3783], ["As", 0.8796, 0.1128, 0.372], ["As", 0.6367, 0.8596, 0.3776], ["As", 0.8644, 0.6299, 0.3735], ["Ga", 0.9999, 0.2482, 0.3332], ["Ga", 0.2453, 0.9927, 0.331], ["Ga", 0.0003, 0.7496, 0.3337], ["Ga", 0.2486, 0.4995, 0.3336], ["Ga", 0.4976, 0.2463, 0.3343], ["Ga", 0.7443, 0.9937, 0.333], ["Ga", 0.5029, 0.7458, 0.3343], ["Ga", 0.7419, 0.4951, 0.3342], ["As", 0.125, 0.125, 0.2919], ["As", 0.375, 0.375, 0.2919], ["As", 0.125, 0.625, 0.2919], ["As", 0.375, 0.875, 0.2919], ["As", 0.625, 0.125, 0.2919], ["As", 0.875, 0.375, 0.2919], ["As", 0.625, 0.625, 0.2919], ["As", 0.875, 0.875, 0.2919], ["Ga", 0.0, 0.0, 0.2502], ["Ga", 0.25, 0.25, 0.2502], ["Ga", 0.0, 0.5, 0.2502], ["Ga", 0.25, 0.75, 0.2502], ["Ga", 0.5, 0.0, 0.2502], ["Ga", 0.75, 0.25, 0.2502], ["Ga", 0.5, 0.5, 0.2502], ["Ga", 0.75, 0.75, 0.2502], ["As", 0.125, 0.375, 0.2085], ["As", 0.375, 0.125, 0.2085], ["As", 0.125, 0.875, 0.2085], ["As", 0.375, 0.625, 0.2085], ["As", 0.625, 0.375, 0.2085], ["As", 0.875, 0.125, 0.2085], ["As", 0.625, 0.875, 0.2085], ["As", 0.875, 0.625, 0.2085], ["Ga", 0.0, 0.25, 0.1668], ["Ga", 0.25, 0.0, 0.1668], ["Ga", 0.0, 0.75, 0.1668], ["Ga", 0.25, 0.5, 0.1668], ["Ga", 0.5, 0.25, 0.1668], ["Ga", 0.75, 0.0, 0.1668], ["Ga", 0.5, 0.75, 0.1668], ["Ga", 0.75, 0.5, 0.1668], ["As", 0.125, 0.125, 0.1251], ["As", 0.375, 0.375, 0.1251], ["As", 0.125, 0.625, 0.1251], ["As", 0.375, 0.875, 0.1251], ["As", 0.625, 0.125, 0.1251], ["As", 0.875, 0.375, 0.1251], ["As", 0.625, 0.625, 0.1251], ["As", 0.875, 0.875, 0.1251], ["Ga", 0.0005, 0.9994, 0.0828], ["Ga", 0.2586, 0.2433, 0.0827], ["Ga", 0.0129, 0.4896, 0.085], ["Ga", 0.2461, 0.758, 0.0803], ["Ga", 0.5046, 0.9998, 0.0842], ["Ga", 0.753, 0.2437, 0.0832], ["Ga", 0.5011, 0.5034, 0.0836], ["Ga", 0.7572, 0.7437, 0.0842], ["As", 0.1338, 0.3642, 0.04], ["As", 0.3975, 0.1329, 0.0395], ["As", 0.1274, 0.8937, 0.0365], ["As", 0.3773, 0.6258, 0.0396], ["As", 0.6424, 0.3886, 0.0438], ["As", 0.8647, 0.1071, 0.04], ["As", 0.6329, 0.8745, 0.0452], ["As", 0.9006, 0.622, 0.045], ["Ga", 0.9912, 0.2413, 0.0046], ["Ga", 0.2765, 0.0188, 0.9945], ["Ga", 0.0041, 0.7497, 0.9978], ["Ga", 0.2704, 0.4807, 0.9992], ["Ga", 0.5226, 0.2759, 0.0004], ["Ga", 0.7667, 0.949, 0.992], ["Ga", 0.5107, 0.7574, 0.0025], ["Ga", 0.7918, 0.4907, 0.0032], ["O", 0.675, 0.1433, 0.8163], ["O", 0.3119, 0.0925, 0.71], ["B", 0.6883, 0.3099, 0.5246], ["O", 0.5027, 0.8712, 0.9162], ["B", 0.9083, 0.8638, 0.9374], ["B", 0.4793, 0.736, 0.7382], ["O", 0.7663, 0.0663, 0.6541], ["O", 0.5215, 0.2738, 0.7983], ["B", 0.4845, 0.2202, 0.5257], ["O", 0.3724, 0.8908, 0.977], ["B", 0.4276, 0.9893, 0.8156], ["O", 0.8763, 0.1143, 0.5904], ["O", 0.7215, 0.964, 0.8502], ["B", 0.7793, 0.1688, 0.5737], ["O", 0.9387, 0.6885, 0.7577], ["N", 0.8882, 0.4502, 0.6429], ["O", 0.7478, 0.971, 0.7831], ["B", 0.7195, 0.9338, 0.7468], ["B", 0.2408, 0.1846, 0.9196], ["B", 0.4178, 0.3367, 0.8006], ["B", 0.3751, 0.5801, 0.6764], ["B", 0.2077, 0.7114, 0.6417], ["N", 0.9084, 0.4241, 0.506], ["O", 0.1214, 0.7392, 0.9605], ["O", 0.9568, 0.8222, 0.9041], ["B", 0.5545, 0.4812, 0.8817], ["B", 0.2899, 0.2232, 0.4941], ["O", 0.125, 0.736, 0.7351], ["B", 0.3399, 0.7892, 0.7899], ["O", 0.5901, 0.9236, 0.5753], ["O", 0.3865, 0.3778, 0.979], ["O", 0.3667, 0.2526, 0.5242], ["O", 0.9197, 0.9823, 0.9489], ["O", 0.7618, 0.593, 0.9633], ["B", 0.9476, 0.3894, 0.6125], ["B", 0.1584, 0.6451, 0.492], ["B", 0.6012, 0.8708, 0.9409], ["B", 0.5623, 0.1627, 0.8038], ["B", 0.2667, 0.8357, 0.5862], ["O", 0.5463, 0.1704, 0.449], ["O", 0.9781, 0.1667, 0.4906], ["B", 0.9959, 0.2354, 0.657], ["B", 0.7411, 0.845, 0.8441], ["B", 0.1142, 0.8153, 0.5358], ["O", 0.2516, 0.8951, 0.6973], ["N", 0.1831, 0.9334, 0.8388], ["B", 0.9508, 0.0884, 0.9304], ["O", 0.9447, 0.4188, 0.5742], ["O", 0.7017, 0.0171, 0.7176], ["B", 0.0019, 0.7284, 0.8822], ["B", 0.7165, 0.0292, 0.8165], ["O", 0.9973, 0.8312, 0.5274], ["B", 0.6728, 0.7094, 0.7614], ["B", 0.8098, 0.8216, 0.6504], ["O", 0.2016, 0.6359, 0.4549], ["O", 0.524, 0.7729, 0.7014], ["B", 0.8239, 0.3899, 0.4769], ["O", 0.3874, 0.4113, 0.7705], ["N", 0.7, 0.8637, 0.6666], ["O", 0.4953, 0.7383, 0.5669], ["O", 0.092, 0.5578, 0.5111], ["O", 0.5557, 0.5866, 0.8616], ["Si", 0.2512, 0.7604, 0.7145], ["B", 0.1649, 0.8071, 0.8328], ["O", 0.7621, 0.6011, 0.8691], ["B", 0.8862, 0.3694, 0.5438], ["B", 0.5316, 0.0773, 0.4771], ["N", 0.4435, 0.4278, 0.8914], ["O", 0.8789, 0.3651, 0.9814], ["O", 0.4621, 0.582, 0.648], ["B", 0.7723, 0.4874, 0.8832], ["N", 0.1748, 0.2481, 0.728], ["O", 0.6081, 0.5871, 0.5974], ["B", 0.7183, 0.9869, 0.679], ["N", 0.9583, 0.1958, 0.9521], ["N", 0.8678, 0.7067, 0.6512], ["O", 0.9679, 0.5671, 0.4574], ["O", 0.7106, 0.3607, 0.4883], ["B", 0.8711, 0.1066, 0.4852], ["B", 0.7432, 0.7103, 0.9641], ["O", 0.1692, 0.8749, 0.5661], ["O", 0.9676, 0.0822, 0.8907], ["O", 0.8181, 0.7958, 0.4742], ["O", 0.6501, 0.769, 0.8505], ["O", 0.8511, 0.3758, 0.437], ["B", 0.914, 0.4184, 0.6834], ["N", 0.9789, 0.3117, 0.6929], ["N", 0.0485, 0.7593, 0.8429], ["O", 0.2819, 0.9238, 0.9017], ["O", 0.0111, 0.2899, 0.622], ["O", 0.9063, 0.5232, 0.7993], ["O", 0.2101, 0.5487, 0.956], ["N", 0.7056, 0.8104, 0.7372], ["O", 0.8858, 0.4432, 0.8835], ["B", 0.063, 0.1345, 0.8729], ["B", 0.0757, 0.2845, 0.7161], ["O", 0.0895, 0.747, 0.6462], ["B", 0.9934, 0.5155, 0.4927], ["B", 0.8662, 0.281, 0.9509], ["Si", 0.9186, 0.8831, 0.4907], ["O", 0.7708, 0.2708, 0.928], ["B", 0.5867, 0.0386, 0.5886], ["O", 0.4966, 0.0633, 0.7944], ["B", 0.2823, 0.9653, 0.8641], ["B", 0.3672, 0.3386, 0.8732], ["O", 0.0992, 0.1338, 0.4337], ["O", 0.516, 0.1037, 0.5152], ["O", 0.3125, 0.0198, 0.6447], ["O", 0.5265, 0.9651, 0.4617], ["B", 0.4894, 0.8543, 0.5763], ["B", 0.3829, 0.4023, 0.7302], ["O", 0.3826, 0.5031, 0.7076], ["B", 0.6565, 0.6516, 0.8597], ["O", 0.6027, 0.601, 0.5283], ["O", 0.5054, 0.7638, 0.4846], ["B", 0.9592, 0.8382, 0.8266], ["O", 0.9941, 0.6167, 0.8959], ["O", 0.8553, 0.0045, 0.5063], ["N", 0.9114, 0.8925, 0.6357], ["O", 0.2616, 0.7308, 0.6066], ["O", 0.5706, 0.2972, 0.5343], ["B", 0.2922, 0.0026, 0.6843], ["O", 0.1009, 0.5699, 0.7792], ["O", 0.3489, 0.3271, 0.8338], ["N", 0.3325, 0.2641, 0.9072], ["N", 0.8473, 0.7994, 0.9691], ["O", 0.414, 0.8754, 0.8031], ["B", 0.98, 0.5146, 0.8741], ["N", 0.6246, 0.7572, 0.9605], ["N", 0.3586, 0.7482, 0.7496], ["O", 0.3143, 0.7154, 0.9319], ["O", 0.3792, 0.2916, 0.7134], ["O", 0.8625, 0.5068, 0.7057], ["B", 0.0576, 0.6625, 0.757], ["B", 0.6402, 0.8077, 0.7002], ["B", 0.9755, 0.7789, 0.6429], ["O", 0.6701, 0.12, 0.579], ["O", 0.7835, 0.1445, 0.4615], ["O", 0.6713, 0.5749, 0.663], ["O", 0.4673, 0.5296, 0.4686], ["B", 0.0809, 0.184, 0.4715], ["O", 0.9915, 0.1155, 0.6579], ["B", 0.437, 0.2214, 0.4459], ["Si", 0.816, 0.571, 0.6629], ["B", 0.392, 0.0016, 0.6152], ["O", 0.3806, 0.8527, 0.4348], ["N", 0.377, 0.9045, 0.5879], ["B", 0.578, 0.5819, 0.6366], ["Si", 0.8927, 0.0425, 0.632], ["N", 0.7886, 0.2788, 0.5495], ["O", 0.3481, 0.1529, 0.4636], ["O", 0.5551, 0.6854, 0.7643], ["O", 0.6603, 0.6226, 0.4493], ["Si", 0.3681, 0.8487, 0.9306], ["Si", 0.5603, 0.6272, 0.4832], ["B", 0.4671, 0.8534, 0.4634], ["O", 0.008, 0.9161, 0.4558], ["N", 0.1766, 0.2616, 0.4828], ["B", 0.8634, 0.6136, 0.777], ["O", 0.8458, 0.8006, 0.8314], ["O", 0.1484, 0.1861, 0.8936], ["Si", 0.4307, 0.3455, 0.9335], ["B", 0.2897, 0.2099, 0.7172], ["O", 0.3761, 0.0279, 0.8498], ["O", 0.9879, 0.9435, 0.8096], ["O", 0.4001, 0.3243, 0.4301], ["O", 0.2402, 0.119, 0.9536], ["B", 0.5686, 0.6436, 0.5642], ["B", 0.665, 0.328, 0.9235], ["B", 0.2126, 0.6672, 0.9499], ["N", 0.5649, 0.2921, 0.9463], ["O", 0.1855, 0.744, 0.5138], ["B", 0.0257, 0.5244, 0.8072], ["O", 0.0582, 0.4892, 0.8441], ["O", 0.4917, 0.0717, 0.6117], ["N", 0.2739, 0.6647, 0.6753], ["N", 0.6647, 0.4261, 0.895], ["O", 0.7447, 0.6289, 0.7777], ["B", 0.0843, 0.002, 0.8255], ["O", 0.6667, 0.968, 0.9486], ["O", 0.248, 0.7452, 0.8124], ["O", 0.0754, 0.12, 0.8329]]}, "structure_after_r2scan": {"lattice_angstrom": [[11.336, 0.0, 0.0], [0.0, 11.336, 0.0], [0.0, 0.0, 33.984]], "sites_fractional": [["Ga", 0.0153, 0.0005, 0.4116], ["Ga", 0.2185, 0.2464, 0.4231], ["Ga", 0.9626, 0.4826, 0.4101], ["Ga", 0.2639, 0.7378, 0.4189], ["Ga", 0.4698, 0.9722, 0.3991], ["Ga", 0.7648, 0.2393, 0.4164], ["Ga", 0.4821, 0.4742, 0.419], ["Ga", 0.8159, 0.6807, 0.4466], ["As", 0.1188, 0.3765, 0.3769], ["As", 0.3526, 0.1277, 0.3722], ["As", 0.136, 0.8638, 0.3755], ["As", 0.3795, 0.6143, 0.3751], ["As", 0.6262, 0.3652, 0.3785], ["As", 0.8748, 0.1133, 0.3718], ["As", 0.6342, 0.8591, 0.3785], ["As", 0.8596, 0.6351, 0.3756], ["Ga", 0.998, 0.2469, 0.3333], ["Ga", 0.2446, 0.9927, 0.3311], ["Ga", 0.9994, 0.7488, 0.3344], ["Ga", 0.2485, 0.5001, 0.3337], ["Ga", 0.4978, 0.2468, 0.3342], ["Ga", 0.7389, 0.9903, 0.3333], ["Ga", 0.5035, 0.7497, 0.3344], ["Ga", 0.7425, 0.4967, 0.3347], ["As", 0.125, 0.125, 0.2919], ["As", 0.375, 0.375, 0.2919], ["As", 0.125, 0.625, 0.2919], ["As", 0.375, 0.875, 0.2919], ["As", 0.625, 0.125, 0.2919], ["As", 0.875, 0.375, 0.2919], ["As", 0.625, 0.625, 0.2919], ["As", 0.875, 0.875, 0.2919], ["Ga", 0.0, 0.0, 0.2502], ["Ga", 0.25, 0.25, 0.2502], ["Ga", 0.0, 0.5, 0.2502], ["Ga", 0.25, 0.75, 0.2502], ["Ga", 0.5, 0.0, 0.2502], ["Ga", 0.75, 0.25, 0.2502], ["Ga", 0.5, 0.5, 0.2502], ["Ga", 0.75, 0.75, 0.2502], ["As", 0.125, 0.375, 0.2085], ["As", 0.375, 0.125, 0.2085], ["As", 0.125, 0.875, 0.2085], ["As", 0.375, 0.625, 0.2085], ["As", 0.625, 0.375, 0.2085], ["As", 0.875, 0.125, 0.2085], ["As", 0.625, 0.875, 0.2085], ["As", 0.875, 0.625, 0.2085], ["Ga", 0.0, 0.25, 0.1668], ["Ga", 0.25, 0.0, 0.1668], ["Ga", 0.0, 0.75, 0.1668], ["Ga", 0.25, 0.5, 0.1668], ["Ga", 0.5, 0.25, 0.1668], ["Ga", 0.75, 0.0, 0.1668], ["Ga", 0.5, 0.75, 0.1668], ["Ga", 0.75, 0.5, 0.1668], ["As", 0.125, 0.125, 0.1251], ["As", 0.375, 0.375, 0.1251], ["As", 0.125, 0.625, 0.1251], ["As", 0.375, 0.875, 0.1251], ["As", 0.625, 0.125, 0.1251], ["As", 0.875, 0.375, 0.1251], ["As", 0.625, 0.625, 0.1251], ["As", 0.875, 0.875, 0.1251], ["Ga", 0.9964, 0.003, 0.0829], ["Ga", 0.2549, 0.2462, 0.083], ["Ga", 0.0087, 0.4938, 0.0848], ["Ga", 0.2431, 0.7589, 0.0806], ["Ga", 0.5005, 0.0036, 0.0847], ["Ga", 0.7479, 0.2487, 0.0831], ["Ga", 0.4972, 0.5059, 0.0834], ["Ga", 0.7527, 0.7482, 0.0843], ["As", 0.127, 0.367, 0.041], ["As", 0.3921, 0.1348, 0.0403], ["As", 0.1214, 0.8943, 0.037], ["As", 0.3725, 0.6293, 0.0398], ["As", 0.6341, 0.3906, 0.0429], ["As", 0.8572, 0.1113, 0.0406], ["As", 0.6243, 0.8764, 0.0457], ["As", 0.8969, 0.6315, 0.0456], ["Ga", 0.9799, 0.2516, 0.0058], ["Ga", 0.2682, 0.0177, 0.9971], ["Ga", 0.9926, 0.7598, 0.9963], ["Ga", 0.2588, 0.4872, 0.0008], ["Ga", 0.5091, 0.2785, 0.0], ["Ga", 0.7515, 0.9607, 0.9933], ["Ga", 0.4951, 0.7678, 0.0014], ["Ga", 0.781, 0.5044, 0.0054], ["O", 0.6197, 0.1625, 0.8267], ["O", 0.2401, 0.0904, 0.7168], ["B", 0.6766, 0.3154, 0.5225], ["O", 0.4865, 0.8865, 0.9173], ["B", 0.8931, 0.8845, 0.9377], ["B", 0.4438, 0.7561, 0.7373], ["O", 0.7497, 0.0863, 0.6567], ["O", 0.4768, 0.2992, 0.8042], ["B", 0.4728, 0.2248, 0.5246], ["O", 0.3622, 0.8883, 0.9785], ["B", 0.3863, 0.0097, 0.8152], ["O", 0.854, 0.1214, 0.5904], ["O", 0.6833, 0.9803, 0.8551], ["B", 0.7606, 0.1844, 0.5751], ["O", 0.8996, 0.7123, 0.7598], ["N", 0.8504, 0.4702, 0.6448], ["O", 0.7026, 0.0079, 0.7879], ["B", 0.6854, 0.9655, 0.7515], ["B", 0.226, 0.1804, 0.9223], ["B", 0.3695, 0.3564, 0.8037], ["B", 0.3349, 0.5812, 0.6782], ["B", 0.1786, 0.719, 0.6412], ["N", 0.8945, 0.435, 0.5059], ["O", 0.1103, 0.75, 0.959], ["O", 0.9374, 0.8455, 0.9034], ["B", 0.5276, 0.4925, 0.8844], ["B", 0.278, 0.2303, 0.4939], ["O", 0.0853, 0.749, 0.7341], ["B", 0.3017, 0.8087, 0.7875], ["O", 0.5833, 0.9456, 0.5823], ["O", 0.3721, 0.3822, 0.9808], ["O", 0.3543, 0.256, 0.5243], ["O", 0.9062, 0.0026, 0.9488], ["O", 0.7482, 0.6088, 0.9665], ["B", 0.9081, 0.4126, 0.6135], ["B", 0.1477, 0.6575, 0.493], ["B", 0.5862, 0.8865, 0.9415], ["B", 0.5141, 0.1868, 0.8092], ["B", 0.2667, 0.8478, 0.5911], ["O", 0.5384, 0.1767, 0.4493], ["O", 0.9638, 0.1721, 0.4875], ["B", 0.9639, 0.2542, 0.6565], ["B", 0.707, 0.8635, 0.8468], ["B", 0.1224, 0.8337, 0.5376], ["O", 0.2149, 0.8971, 0.6917], ["N", 0.1513, 0.9439, 0.8416], ["B", 0.9301, 0.1107, 0.9304], ["O", 0.9078, 0.4479, 0.5753], ["O", 0.684, 0.0461, 0.7208], ["B", 0.975, 0.7474, 0.8822], ["B", 0.6699, 0.0525, 0.8233], ["O", 0.0084, 0.8632, 0.5311], ["B", 0.6321, 0.7379, 0.7651], ["B", 0.7843, 0.8412, 0.655], ["O", 0.1878, 0.6484, 0.4556], ["O", 0.4944, 0.7946, 0.7017], ["B", 0.8171, 0.3922, 0.4756], ["O", 0.3357, 0.4204, 0.7716], ["N", 0.6778, 0.8878, 0.6718], ["O", 0.4932, 0.762, 0.5679], ["O", 0.0749, 0.5719, 0.5107], ["O", 0.5273, 0.5981, 0.8642], ["Si", 0.2122, 0.7678, 0.7132], ["B", 0.1314, 0.8203, 0.8324], ["O", 0.7319, 0.6213, 0.875], ["B", 0.8652, 0.3861, 0.5445], ["B", 0.5275, 0.0827, 0.4768], ["N", 0.4179, 0.4351, 0.8936], ["O", 0.8718, 0.3819, 0.9846], ["O", 0.4298, 0.5889, 0.6529], ["B", 0.7446, 0.5065, 0.888], ["N", 0.1168, 0.2518, 0.7373], ["O", 0.5732, 0.5968, 0.6018], ["B", 0.701, 0.0109, 0.683], ["N", 0.9442, 0.2155, 0.9529], ["N", 0.8383, 0.7242, 0.6551], ["O", 0.9499, 0.5747, 0.4564], ["O", 0.7042, 0.3591, 0.4855], ["B", 0.8589, 0.1086, 0.4835], ["B", 0.7304, 0.7259, 0.9647], ["O", 0.1871, 0.8941, 0.5654], ["O", 0.9352, 0.1153, 0.8902], ["O", 0.8308, 0.7819, 0.4867], ["O", 0.6185, 0.7835, 0.8529], ["O", 0.8521, 0.3744, 0.4366], ["B", 0.8789, 0.4346, 0.6848], ["N", 0.9429, 0.3268, 0.6924], ["N", 0.0139, 0.774, 0.8418], ["O", 0.2603, 0.92, 0.903], ["O", 0.9686, 0.3104, 0.6213], ["O", 0.8669, 0.5554, 0.8047], ["O", 0.1924, 0.5565, 0.9589], ["N", 0.6627, 0.8433, 0.7428], ["O", 0.8586, 0.464, 0.888], ["B", 0.0437, 0.1387, 0.8742], ["B", 0.0263, 0.2929, 0.7202], ["O", 0.0601, 0.7543, 0.6421], ["B", 0.9775, 0.5259, 0.4935], ["B", 0.8526, 0.3019, 0.9533], ["Si", 0.919, 0.8899, 0.4945], ["O", 0.7511, 0.2927, 0.9337], ["B", 0.5738, 0.0606, 0.5951], ["O", 0.4486, 0.0925, 0.7952], ["B", 0.2521, 0.9721, 0.8667], ["B", 0.3303, 0.3563, 0.8758], ["O", 0.0952, 0.1311, 0.434], ["O", 0.5046, 0.1083, 0.5147], ["O", 0.3036, 0.0476, 0.6522], ["O", 0.5268, 0.9712, 0.4613], ["B", 0.486, 0.8721, 0.5836], ["B", 0.3292, 0.4017, 0.7318], ["O", 0.3332, 0.4958, 0.7065], ["B", 0.6262, 0.6669, 0.8632], ["O", 0.5795, 0.6038, 0.5326], ["O", 0.5217, 0.769, 0.4827], ["B", 0.9268, 0.8575, 0.8267], ["O", 0.9684, 0.6381, 0.898], ["O", 0.8453, 0.0085, 0.5057], ["N", 0.8871, 0.9076, 0.6387], ["O", 0.2437, 0.7409, 0.6084], ["O", 0.5582, 0.3046, 0.5306], ["B", 0.2537, 0.0114, 0.6871], ["O", 0.0592, 0.5868, 0.7794], ["O", 0.3009, 0.3524, 0.837], ["N", 0.2946, 0.2797, 0.9095], ["N", 0.8356, 0.816, 0.9692], ["O", 0.3713, 0.9013, 0.7983], ["B", 0.951, 0.5351, 0.8768], ["N", 0.6121, 0.7723, 0.9601], ["N", 0.3216, 0.7642, 0.7476], ["O", 0.3055, 0.7164, 0.9335], ["O", 0.3195, 0.2878, 0.7177], ["O", 0.831, 0.5223, 0.7084], ["B", 0.017, 0.6801, 0.7574], ["B", 0.6087, 0.8351, 0.704], ["B", 0.9469, 0.7913, 0.6438], ["O", 0.6482, 0.1475, 0.5827], ["O", 0.7698, 0.1424, 0.4597], ["O", 0.6384, 0.5955, 0.6673], ["O", 0.4662, 0.5425, 0.4669], ["B", 0.0708, 0.1873, 0.4707], ["O", 0.9735, 0.1341, 0.6569], ["B", 0.4306, 0.2293, 0.4458], ["Si", 0.7827, 0.5898, 0.6665], ["B", 0.3837, 0.0175, 0.6241], ["O", 0.3839, 0.8533, 0.4354], ["N", 0.3755, 0.9136, 0.5996], ["B", 0.5443, 0.5947, 0.641], ["Si", 0.8727, 0.0573, 0.6332], ["N", 0.7739, 0.2902, 0.5492], ["O", 0.3377, 0.1632, 0.4624], ["O", 0.5161, 0.7053, 0.7646], ["O", 0.6804, 0.607, 0.4596], ["Si", 0.3539, 0.852, 0.9309], ["Si", 0.5637, 0.6288, 0.4857], ["B", 0.4748, 0.8564, 0.4626], ["O", 0.9945, 0.9132, 0.4552], ["N", 0.164, 0.2651, 0.4829], ["B", 0.824, 0.643, 0.7813], ["O", 0.8117, 0.8251, 0.8323], ["O", 0.1394, 0.1382, 0.898], ["Si", 0.4063, 0.3479, 0.9345], ["B", 0.2278, 0.2102, 0.7238], ["O", 0.3448, 0.0357, 0.852], ["O", 0.9602, 0.9614, 0.8097], ["O", 0.396, 0.3322, 0.4299], ["O", 0.2465, 0.1269, 0.9578], ["B", 0.548, 0.6552, 0.5675], ["B", 0.6426, 0.3395, 0.9256], ["B", 0.2004, 0.6738, 0.9507], ["N", 0.5412, 0.2909, 0.9453], ["O", 0.1816, 0.7505, 0.5162], ["B", 0.9875, 0.5486, 0.8097], ["O", 0.0248, 0.5093, 0.8456], ["O", 0.4806, 0.0907, 0.619], ["N", 0.2345, 0.6661, 0.6759], ["N", 0.6388, 0.4413, 0.8987], ["O", 0.7055, 0.6594, 0.7821], ["B", 0.0582, 0.0161, 0.8264], ["O", 0.6496, 0.9843, 0.9507], ["O", 0.2133, 0.7611, 0.8107], ["O", 0.0543, 0.1347, 0.834]]}, "definitions": "The barrier for holes is the channel's valence edge less the insulator's, and that for electrons is the insulator's conduction edge less the channel's. By our own rule, the glass's valence edge passes over one filled level for every 20 anions, which in oxides usually puts it 0.2 to 0.7 eV under the highest, and with nitrogen can put it further. Its conduction edge passes over up to as many empty levels that are spread over fewer than ten atoms.", "run_times": ["r²SCAN and HSE06 on the channel's crystal in our DFT code (8 atoms): 46 s on 16 vCPUs (Intel Xeon).", "melt, quench and vibrations of the glass with PET-MAD, 6 runs (135 atoms): 2,641 to 3,472 s each on 4 vCPUs (AMD EPYC).", "r²SCAN relaxation of the glass in our DFT code, 6 runs (135 atoms): 165 to 1,477 s each on 16 vCPUs (AMD EPYC, Intel Xeon).", "levels of the glass in our DFT code, once with HSE06 and twice with dielectric-dependent PBE0, 6 runs (135 atoms): 257 to 889 s each on 16 vCPUs (AMD EPYC, Intel Xeon).", "melt and quench of the insulator on the channel with PET-MAD, 10 runs (270 atoms): 627 to 1,609 s each on 16 vCPUs (AMD EPYC, Intel Xeon).", "r²SCAN relaxation of the stack in our DFT code, 10 runs (270 atoms): 295 to 1,028 s each on 16 vCPUs (AMD EPYC, Intel Xeon)."]}